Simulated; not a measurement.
{"formula": "Cs3SrCu2Br9", "space_group": "P-3m1", "property": "effective masses", "method": {"name": "r²SCAN+rVV10 without spin–orbit coupling or phonons, as the bare bands' conductivity masses, averaged over each edge's carriers at 300 K", "program": "The DFT code and BoltzTraP2 26.3.1", "known_error": "We have no test on magnets, whose masses depend strongly on the functional."}, "notes": ["A carrier's mass is the harmonic mean over directions.", "The distance to the next band is the least at one k-point, among the states within 0.1 eV of the edge.", "The masses are averaged over magnetic domains.", "The moments are held in their order, which a real crystal may have lost at 300 K. Another order, even of nearly the same energy, can halve or double a heavy mass.", "The remaining notes are on the crystal's structure and ground state.", "Without a U, the gap in r²SCAN+rVV10 of a compound with moments on an open d shell can be several times too narrow.", "r²SCAN+rVV10 can choose the wrong magnetic order, or give one to a crystal that really has none."], "caution": "Some of these results are doubtful; see the notes after them.", "values": {"electron_mass_mₑ": 1.2, "electron_masses_by_direction_mₑ": {"in the ab plane": 0.87, "along c": 10}, "electron_density_of_states_mass_mₑ": 2.0, "effective_density_of_conduction_states_at_300_K_per_cm3": 7.2e+19, "distance_to_the_next_conduction_band_of_its_spin_eV": 0.0, "hole_mass_mₑ": 1.5, "hole_masses_by_direction_mₑ": {"in the ab plane": 1.3, "along c": 2.6}, "hole_density_of_states_mass_mₑ": 2.8, "effective_density_of_valence_states_at_300_K_per_cm3": 1.2e+20, "distance_to_the_next_valence_band_of_its_spin_eV": 0.0}, "structure": {"cell": {"a": 7.613, "c": 9.438}, "sites": [["Cs", "1a", 0, 0, 0], ["Cs", "2d", "1/3", "2/3", 0.3276], ["Sr", "1b", 0, 0, 0.5], ["Cu", "2d", "1/3", "2/3", 0.8495], ["Br", "3e", 0.5, 0, 0], ["Br", "6i", 0.1772, 0.8228, 0.6888]], "relaxed_in": "r²SCAN+rVV10", "starting_structure": "a calculated one from the Alexandria database"}, "ground_state": {"method": "r²SCAN+rVV10", "program": "dft", "energy_above_hull_meV_per_atom": 56, "magnetic_order": "antiferromagnetic", "kind_of_order_is_decided_in_this_method": false}, "notes_on_the_results": {"notes": ["The gap of these bands, 0.20 eV, is well under HSE06's, 0.64, but HSE06 can overstate the gaps of such compounds, so either may be the nearer.", "The magnetic cell is twice as large as the crystal's primitive cell. That folds the bands, so the next band can be the same one, brought from another wavevector.", "The remaining notes are on the crystal's structure and ground state.", "The magnetic order is undecided, since the states that were compared may fill their orbitals differently.", "In its magnetic order, a distortion strains the crystal by up to 1.2% and shifts atoms by up to 0.04 Å, which is averaged out in the structure that is given."]}, "run_times": {"this_property": ["r²SCAN+rVV10 single point with band energies, 8 runs (30 atoms, 48 k-points, spin-polarised): from 87 s (bands at 25 k-points) to 12 min (bands at 160 k-points) on 16 vCPUs (Intel Xeon), summing to 38 min.", "BoltzTraP2, band interpolation and Boltzmann transport (30 atoms, 16 bands, 507 irreducible k-points): 10 s on 4 vCPUs (AMD EPYC).", "Together these used 10 vCPU-hours."]}}